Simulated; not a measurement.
{"formula": "C8H8N8O7", "space_group": "P-1", "property": "spin–orbit splittings at the band edges", "method": {"name": "r²SCAN with spin–orbit coupling", "program": "dft", "known_error": "In our tests on 11 semiconductors with no atom heavier than tellurium, r²SCAN's split-off energies were typically 5% under the measured ones (in Carrier and Wei, arXiv:cond-mat/0403409), while its gaps are usually too narrow, and its spin splittings have had only one test against measurement (Sakano et al., arXiv:1205.3005)."}, "notes": ["The bands, and so the gap, were made self-consistent with spin–orbit coupling, with no atom moved.", "The crystal has an inversion, which with time reversal keeps every level twofold, so no band's spins are split.", "Coordinates of k are in the reciprocal axes of the conventional cell.", "The remaining notes are on the crystal's structure and ground state.", "In a crystal of molecules, the gap in r²SCAN+rVV10 was typically 35 to 45% narrower than by G₀W₀ in our tests."], "values": {"r²SCAN_gap_without_the_coupling_eV": 2.28, "r²SCAN_gap_with_the_coupling_eV": 2.28, "valence_top_at": "zone-boundary point k = (0.5, 0, 0)", "conduction_bottom_at": "near k = (0.5, 0.42, −0.42)", "valence_spin_splitting_meV": 0, "valence_spin_splitting_coefficient_α_eV_Å": 0, "conduction_spin_splitting_meV": 0, "conduction_spin_splitting_coefficient_α_eV_Å": 0}, "structure": {"cell": {"a": 5.723, "b": 9.813, "c": 11.467, "alpha": 105.31, "beta": 101.77, "gamma": 96.02}, "sites": [["C", "2i", 0.0487, 0.3629, 0.3597], ["C", "2i", 0.0721, 0.383, 0.2476], ["C", "2i", 0.1005, 0.2245, 0.8059], ["C", "2i", 0.1159, 0.6759, 0.8676], ["C", "2i", 0.1607, 0.7166, 0.6345], ["C", "2i", 0.3236, 0.7625, 0.8514], ["C", "2i", 0.3339, 0.1539, 0.6413], ["C", "2i", 0.3487, 0.7802, 0.7398], ["H", "2i", 0.1762, 0.815, 0.103], ["H", "2i", 0.1944, 0.4084, 0.4424], ["H", "2i", 0.1567, 0.4073, 0.9453], ["H", "2i", 0.2539, 0.1126, 0.5418], ["H", "2i", 0.3625, 0.3994, 0.8489], ["H", "2i", 0.4025, 0.2678, 0.6645], ["H", "2i", 0.4774, 0.0952, 0.6666], ["H", "2i", 0.5102, 0.8443, 0.7343], ["O", "2i", 0.0299, 0.6666, 0.4226], ["O", "2i", 0.1097, 0.6534, 0.9687], ["O", "2i", 0.2728, 0.1509, 0.0593], ["O", "2i", 0.3237, 0.4974, 0.1555], ["O", "2i", 0.3533, 0.8248, 0.5176], ["O", "2i", 0.4552, 0.5069, 0.3484], ["O", "2i", 0.4796, 0.877, 0.0612], ["N", "2i", 0.0128, 0.9901, 0.3303], ["N", "2i", 0.091, 0.8488, 0.1739], ["N", "2i", 0.1547, 0.9797, 0.2577], ["N", "2i", 0.147, 0.1341, 0.7061], ["N", "2i", 0.1829, 0.7373, 0.5177], ["N", "2i", 0.2137, 0.3549, 0.8698], ["N", "2i", 0.2957, 0.4671, 0.2506], ["N", "2i", 0.4771, 0.167, 0.0423]], "relaxed_in": "r²SCAN+rVV10", "starting_structure": "a measured one from the Crystallography Open Database"}, "ground_state": {"method": "r²SCAN+rVV10", "program": "dft", "energy_above_hull_meV_per_atom": 524, "magnetic_order": "none"}, "notes_on_the_results": {"notes": ["Without the coupling, neither edge is a threefold level that lies clear of the other bands, so no split-off energy is given.", "The remaining notes are on the crystal's structure and ground state.", "Its volume ends 7% smaller than in the measured structure from which it began. The calculation leaves out thermal and zero-point expansion."]}, "run_times": {"this_property": ["r²SCAN single point, 2 runs (62 atoms): 8 s (16 k-points) and 31 s (72 k-points) on 16 vCPUs (Intel Xeon).", "r²SCAN single point with band energies, 2 runs (62 atoms, 16 k-points): 15 s (bands at 44 k-points) and 29 s (bands at 82 k-points) on 16 vCPUs (Intel Xeon).", "r²SCAN+SOC single point with band energies (62 atoms, 16 k-points, with a search for the band edges over many further k-points): 60 s on 16 vCPUs (Intel Xeon).", "Together these used 38 vCPU-minutes."]}}